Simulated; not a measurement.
{"material": "amorphous SiO₂/largely crystalline HfO₂ with an oxide layer of Gd", "family": "dipole layers between amorphous silica and largely crystalline hafnia", "design": {"dopant": "Gd", "codopant": null, "share": 50}, "added_cations_1e14_per_cm2": {"Gd": 7.26}, "method": "Learned potentials made this structure. NEP89 quenched the two films, and PET-MAD relaxed them, and then, with every mass set to 25 u, melted the middle of the stack at 5000 K, held it at 3200 K for 4.5 ps, cooled it to 1400 K in 9 ps and then to 100 K, and relaxed it. r²SCAN in VASP at 420 eV (PAW, Γ point, dipole correction) then relaxed it for up to 12 steps, towards 0.12 eV/Å. Atoms tagged 0 stayed where the potentials put them, and those tagged 2 moved as one body. A threshold shift is the vacuum step of a blank, which is the same stack with a layer of HfO₂, less this stack's. The learned potential is poor for open 4f shells, so it melted Y in place of Gd, and only the DFT relaxation tells the two apart. There Gd is trivalent, with its 4f electrons held in the core, so their levels are left out of the gap. Our DFT code has no PAW file of Eu, Gd or Yb with 4f in the core, so VASP calculated these cells. The undoped ones are our DFT code's.", "check_against_measurements": "This method missed its check: for six elements, differences between mean shifts were 0.32 V off, where 0.25 was allowed and predicting no change gives 0.44. That supports a large change's direction, and not its size. The other quantities are unchecked. Measured with Gd alone, in other stacks: about −0.35 V from a cap of unknown dose, though +0.11 V without the gate's silicon overlayer (Caraveo-Frescas et al., Applied Physics Letters, 2012).", "limits": "There is no silicon channel, gate metal or fixed charge, and the layer was put at the interface by hand. The potentials have no explicit long-range electrostatics. PET-MAD's energies favour large dipoles more than r²SCAN's do, so it probably exaggerates differences between layers. The slab's free faces can set its gap. The melt's height is fixed by an assumed volume for each oxide, which the added thickness mostly repeats.", "note": "This is one small glass. Its step scatters from glass to glass by 0.6 to 1.2 V, depending on the layer, so only the mean of many is a prediction. A state's shares are of its weight inside VASP's PAW spheres, and another division would give other shares.", "zero_of_the_shifts": "The blank only adds HfO₂ to HfO₂, which should shift nothing, yet its vacuum step lies 0.26 ± 0.05 V from that of the stack with no layer, for an unknown cause. So the zero of these shifts is unsure by about that much, and those from the blank were mostly more negative than the measured ones.", "threshold_shift_of_all_cells_V": {"mean": -0.396, "standard_error": 0.07, "cells": 127, "mean_from_the_stack_with_no_layer": -0.132}, "r2SCAN": {"vacuum_step_hafnia_less_silica_eV": -0.195, "slab_gap_eV": 4.148, "highest_filled_state_shares": {"O": 0.95, "Si": 0.0, "Hf": 0.05, "Gd": 0.0}, "lowest_empty_state_shares": {"O": 0.27, "Si": 0.07, "Hf": 0.52, "Gd": 0.15}, "threshold_shift_V": -0.811, "largest_force_left_eV_per_angstrom": 1.454, "dopants": {"Gd": {"effective_coordination_number": 5.76, "oxygen_bond_angstrom": 2.305, "share_of_its_oxygens_on_Si": 0.38, "share_of_its_oxygens_on_Hf": 0.68}}, "Si_O_Si_bridges": 43, "oxygens_on_one_Si": 10, "O_O_bonds": 0}, "structure_from_the_learned_potentials": {"cell_angstrom": [10.5, 10.5, 29.0], "elements": "O Si O Si O O O O O O Si O Si O O O O Si O Si O O O Si O O Si O O O O Si Si Si O O Si O Si O O O O O O O Si Si Si O Si O Si Si O Si O O O O Si O Si Si O O O O O O Si O O Hf O O Hf Hf Hf Hf O Hf O O Hf O Hf Hf Hf Hf O Hf O O O Hf O O Hf Hf O O O O O O O O O O O Hf Hf O O O O O Hf O Hf Hf O Hf Hf O O O Hf O O O O O O O Hf O O O O O O O Gd O O Gd Gd O O O Gd O O O O Gd Gd O O Gd Gd O", "tags": "01110011101001001010010001100110000011100011000111010000011110111111101121121222211212222111122112211222212212121121222121121112222112111112121111111111111111111111", "positions_angstrom": [[3.092, 1.121, 7.584], [0.323, 8.813, 11.555], [5.404, 5.915, 9.775], [5.822, 8.929, 10.816], [2.183, 6.984, 5.793], [3.866, 6.94, 7.834], [1.635, 2.121, 9.685], [10.383, 7.986, 10.224], [3.93, 0.735, 10.622], [9.058, 6.115, 8.502], [3.042, 9.84, 10.552], [5.565, 9.463, 7.426], [1.804, 0.98, 8.55], [0.384, 5.473, 10.387], [3.583, 2.873, 5.77], [0.832, 9.074, 6.431], [8.651, 1.209, 10.085], [8.568, 6.41, 6.992], [2.032, 10.059, 9.317], [7.041, 9.083, 7.987], [3.903, 4.361, 8.067], [0.024, 8.099, 12.97], [1.005, 6.893, 8.105], [4.42, 4.039, 6.553], [9.868, 6.897, 6.102], [6.003, 7.628, 11.801], [5.355, 1.265, 11.207], [9.535, 0.22, 5.423], [8.294, 2.97, 8.053], [10.426, 2.383, 11.674], [4.266, 8.786, 10.368], [8.001, 0.454, 5.956], [0.483, 0.132, 6.158], [3.167, 1.306, 5.979], [6.786, 10.088, 5.218], [8.024, 4.979, 6.369], [1.81, 5.405, 11.215], [7.983, 6.191, 10.977], [8.04, 4.734, 11.768], [7.524, 7.674, 7.234], [7.779, 2.079, 5.777], [0.487, 0.898, 7.605], [6.878, 8.857, 9.583], [2.054, 6.309, 12.473], [7.997, 10.326, 7.485], [5.934, 3.531, 6.76], [3.774, 6.914, 6.189], [7.781, 2.479, 9.586], [1.504, 2.362, 11.292], [1.999, 9.14, 11.653], [7.532, 3.424, 6.701], [6.393, 4.912, 12.147], [3.947, 5.738, 8.94], [5.308, 9.598, 5.829], [4.627, 8.132, 5.477], [0.841, 7.464, 6.581], [4.285, 0.281, 5.411], [6.216, 2.04, 10.02], [6.122, 10.321, 11.62], [10.087, 10.234, 11.544], [9.359, 1.155, 11.547], [4.343, 5.45, 5.725], [10.412, 6.614, 9.314], [6.324, 6.178, 11.083], [8.182, 3.656, 10.599], [3.336, 4.229, 15.463], [2.085, 3.85, 11.69], [2.855, 5.79, 10.057], [8.484, 1.473, 12.869], [1.712, 0.873, 5.346], [4.463, 4.546, 16.604], [5.175, 1.969, 12.662], [3.707, 3.091, 21.775], [8.896, 9.807, 16.153], [5.462, 9.905, 19.167], [8.908, 8.338, 23.73], [1.035, 8.573, 17.51], [10.204, 3.086, 23.358], [2.293, 8.339, 22.257], [4.956, 3.087, 23.359], [6.428, 10.087, 21.967], [3.962, 9.931, 16.064], [7.762, 6.674, 18.029], [8.957, 6.586, 21.772], [6.316, 8.166, 18.485], [8.907, 1.34, 23.729], [10.204, 6.586, 23.357], [10.206, 10.086, 23.359], [7.542, 1.337, 22.254], [1.2, 1.168, 16.308], [5.034, 6.888, 19.159], [2.856, 2.984, 19.264], [4.402, 1.797, 18.981], [8.956, 10.086, 21.772], [3.659, 8.34, 23.733], [8.926, 3.364, 19.595], [1.026, 2.752, 14.927], [3.658, 4.844, 23.734], [2.292, 4.84, 22.258], [3.176, 6.516, 19.475], [9.709, 4.514, 15.655], [0.849, 4.837, 23.78], [3.658, 1.34, 23.732], [8.908, 4.839, 23.73], [1.179, 6.589, 21.969], [1.691, 9.486, 15.714], [8.958, 3.087, 21.771], [6.101, 8.336, 23.778], [3.518, 4.681, 17.966], [6.43, 3.086, 21.969], [10.102, 4.897, 18.966], [4.956, 10.086, 23.359], [9.495, 2.914, 14.354], [2.796, 9.906, 17.831], [6.1, 1.337, 23.78], [1.566, 2.62, 17.726], [1.179, 3.087, 21.97], [1.179, 10.089, 21.97], [7.543, 4.837, 22.254], [5.566, 0.681, 16.023], [2.291, 1.338, 22.258], [9.029, 6.527, 19.537], [2.645, 8.416, 20.097], [7.542, 8.338, 22.255], [3.601, 10.284, 19.657], [5.396, 8.551, 16.757], [2.214, 1.273, 20.167], [3.707, 10.088, 21.774], [4.955, 6.586, 23.358], [6.428, 6.587, 21.967], [3.708, 6.59, 21.774], [10.453, 10.434, 17.855], [7.778, 8.4, 20.092], [0.85, 8.337, 23.782], [2.405, 4.774, 20.184], [10.224, 8.198, 19.196], [9.061, 9.962, 19.516], [7.791, 4.85, 20.175], [8.229, 1.304, 19.979], [0.85, 1.336, 23.782], [7.725, 6.378, 14.958], [6.1, 4.836, 23.78], [1.922, 6.824, 17.898], [7.821, 9.92, 17.866], [6.03, 7.614, 14.907], [1.264, 6.446, 15.189], [5.358, 5.811, 16.118], [6.682, 1.048, 14.133], [9.728, 6.458, 14.372], [9.79, 0.988, 15.446], [5.582, 3.423, 16.901], [4.128, 8.79, 14.412], [7.452, 4.706, 16.444], [9.077, 4.556, 12.985], [9.918, 8.155, 16.274], [7.502, 9.503, 14.795], [2.197, 1.421, 12.361], [3.102, 2.658, 13.886], [6.295, 1.532, 17.944], [3.031, 1.17, 15.442], [7.988, 3.038, 17.95], [2.128, 7.949, 13.902], [1.367, 4.808, 16.567], [7.654, 2.798, 15.044]]}, "structure_after_r2SCAN": {"cell_angstrom": [10.5, 10.5, 29.0], "elements": "O Si O Si O O O O O O Si O Si O O O O Si O Si O O O Si O O Si O O O O Si Si Si O O Si O Si O O O O O O O Si Si Si O Si O Si Si O Si O O O O Si O Si Si O O O O O O Si O O Hf O O Hf Hf Hf Hf O Hf O O Hf O Hf Hf Hf Hf O Hf O O O Hf O O Hf Hf O O O O O O O O O O O Hf Hf O O O O O Hf O Hf Hf O Hf Hf O O O Hf O O O O O O O Hf O O O O O O O Gd O O Gd Gd O O O Gd O O O O Gd Gd O O Gd Gd O", "tags": "01110011101001001010010001100110000011100011000111010000011110111111101121121222211212222111122112211222212212121121222121121112222112111112121111111111111111111111", "positions_angstrom": [[3.092, 1.121, 7.584], [0.36, 8.817, 11.416], [5.423, 5.914, 9.712], [5.832, 8.928, 10.751], [2.183, 6.984, 5.793], [3.866, 6.94, 7.834], [1.643, 2.151, 9.617], [10.364, 7.881, 10.198], [3.923, 0.675, 10.419], [9.058, 6.115, 8.502], [3.06, 9.77, 10.423], [5.565, 9.463, 7.426], [1.804, 0.98, 8.55], [0.416, 5.315, 10.22], [3.583, 2.873, 5.77], [0.832, 9.074, 6.431], [8.662, 1.186, 9.948], [8.568, 6.41, 6.992], [2.016, 10.016, 9.226], [7.041, 9.083, 7.987], [3.903, 4.361, 8.067], [0.008, 8.28, 12.868], [1.005, 6.893, 8.105], [4.42, 4.039, 6.553], [9.868, 6.897, 6.102], [6.033, 7.63, 11.739], [5.314, 1.252, 11.0], [9.535, 0.22, 5.423], [8.294, 2.97, 8.053], [10.45, 2.396, 11.58], [4.303, 8.731, 10.26], [8.001, 0.454, 5.956], [0.483, 0.132, 6.158], [3.167, 1.306, 5.979], [6.786, 10.088, 5.218], [8.024, 4.979, 6.369], [1.754, 5.318, 11.169], [7.995, 6.142, 10.88], [8.007, 4.7, 11.711], [7.524, 7.674, 7.234], [7.779, 2.079, 5.777], [0.487, 0.898, 7.605], [6.931, 8.842, 9.57], [1.64, 6.149, 12.493], [7.997, 10.326, 7.485], [5.934, 3.531, 6.76], [3.774, 6.914, 6.189], [7.738, 2.422, 9.508], [1.534, 2.319, 11.226], [2.053, 9.0, 11.486], [7.532, 3.424, 6.701], [6.374, 4.976, 12.134], [3.947, 5.738, 8.94], [5.308, 9.598, 5.829], [4.627, 8.132, 5.477], [0.841, 7.464, 6.581], [4.285, 0.281, 5.411], [6.171, 1.921, 9.76], [6.08, 10.336, 11.524], [10.294, 10.284, 11.172], [9.444, 1.118, 11.359], [4.343, 5.45, 5.725], [10.419, 6.545, 9.284], [6.35, 6.182, 11.004], [7.983, 3.562, 10.594], [3.296, 4.26, 15.19], [2.158, 3.786, 11.606], [2.91, 5.827, 10.139], [8.566, 1.29, 12.675], [1.712, 0.873, 5.346], [4.513, 4.487, 16.264], [5.173, 2.06, 12.385], [3.747, 2.934, 21.301], [8.897, 9.736, 15.723], [5.473, 9.78, 18.692], [8.947, 8.18, 23.255], [1.018, 8.276, 16.964], [10.244, 2.929, 22.884], [2.333, 8.182, 21.783], [4.996, 2.93, 22.885], [6.468, 9.93, 21.493], [4.08, 9.865, 15.789], [7.783, 6.547, 17.595], [8.996, 6.429, 21.298], [6.379, 8.057, 18.05], [8.947, 1.182, 23.255], [10.244, 6.429, 22.883], [10.245, 9.928, 22.884], [7.581, 1.18, 21.78], [1.198, 1.033, 16.033], [5.09, 6.812, 18.715], [2.929, 2.835, 18.931], [4.428, 1.629, 18.578], [8.996, 9.928, 21.298], [3.698, 8.182, 23.259], [9.059, 3.227, 19.142], [1.079, 2.568, 14.622], [3.698, 4.686, 23.259], [2.332, 4.683, 21.784], [3.262, 6.388, 19.133], [9.848, 4.442, 15.34], [0.888, 4.68, 23.306], [3.698, 1.183, 23.258], [8.947, 4.681, 23.256], [1.219, 6.432, 21.494], [1.588, 9.508, 15.316], [8.998, 2.93, 21.297], [6.141, 8.179, 23.303], [3.65, 4.565, 17.677], [6.469, 2.929, 21.495], [10.171, 4.809, 18.48], [4.995, 9.929, 22.884], [9.577, 2.812, 14.09], [2.83, 9.602, 17.418], [6.14, 1.179, 23.306], [1.593, 2.507, 17.449], [1.218, 2.93, 21.496], [1.219, 9.932, 21.495], [7.582, 4.68, 21.78], [5.668, 0.595, 15.766], [2.331, 1.181, 21.784], [9.04, 6.403, 19.099], [2.701, 8.272, 19.712], [7.581, 8.18, 21.78], [3.611, 10.095, 19.214], [5.458, 8.442, 16.341], [2.253, 1.092, 19.721], [3.747, 9.931, 21.3], [4.995, 6.429, 22.884], [6.468, 6.429, 21.493], [3.747, 6.432, 21.299], [10.512, 10.259, 17.455], [7.83, 8.248, 19.643], [0.889, 8.18, 23.307], [2.401, 4.626, 19.754], [10.232, 8.022, 18.696], [9.137, 9.805, 19.054], [7.881, 4.679, 19.706], [8.256, 1.163, 19.511], [0.889, 1.179, 23.308], [7.838, 6.33, 14.543], [6.14, 4.678, 23.306], [1.93, 6.656, 17.698], [7.864, 9.77, 17.452], [6.152, 7.564, 14.535], [1.312, 6.814, 15.365], [5.384, 5.729, 15.689], [6.662, 1.019, 13.85], [9.891, 6.384, 14.059], [9.765, 0.966, 15.19], [5.62, 3.339, 16.514], [4.198, 8.89, 14.051], [7.502, 4.66, 16.059], [9.165, 4.469, 12.768], [9.769, 8.036, 15.89], [7.508, 9.471, 14.378], [2.234, 1.285, 12.187], [3.18, 2.577, 13.754], [6.425, 1.441, 17.677], [3.105, 1.09, 15.311], [8.137, 2.941, 17.506], [2.177, 8.031, 13.71], [1.357, 4.74, 16.466], [7.687, 2.802, 14.647]]}, "run_times": ["melt and quench of 2 cells with the learned potential PET-MAD, 64 runs (164 atoms): 2,354 to 4,982 s each on 4 vCPUs (AMD EPYC, Intel Xeon).", "r²SCAN relaxation in VASP, 128 runs (164 atoms): 1,077 to 14,718 s each on 16 vCPUs (AMD EPYC, Intel Xeon).", "HSE06 single point in VASP, 4 runs (164 atoms): 1,086 to 1,858 s each on 16 vCPUs (AMD EPYC)."]}